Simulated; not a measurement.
{"formula": "RbNaTiO3", "space_group": "C2/c", "property": "Seebeck coefficient against doping and temperature", "of": {"carriers": "electrons"}, "method": {"name": "Boltzmann equation at a constant relaxation time, on r²SCAN's bands with spin–orbit coupling", "program": "The DFT code and BoltzTraP2 26.3.1", "known_error": "In our only tests with gaps over 1 eV in r²SCAN, on three oxides and TiCoSb, whose gaps reach 2.2 eV, it fell short of all 14 measured coefficients, typically by a third."}, "notes": ["BoltzTraP2 interpolated the bands from 292 k-points that symmetry leaves distinct, and misses further points near the edges by about 2 meV.", "Each mass is that of one parabolic band with as many electrons and the same conductivity or Seebeck coefficient.", "While one sign of carrier conducts, the coefficient depends on how the relaxation time changes with energy, and not on its length. The second set of values has scattering in proportion to the density of states, which in doped crystals missed measurements by more, nearly always falling short, and sometimes had the wrong sign.", "The highest power factor is sought among the dopings of 10¹⁷ to 10²¹ per cm³ that give the coefficient the carriers' own sign, and leave the Fermi level within 0.5 eV of the gap.", "Doping only moves the Fermi level in the static crystal's bands, which is crude at 10²¹ per cm³. Phonon drag and polarons are left out, and whether the crystal can be so doped or so heated isn't calculated.", "The remaining notes are on the crystal's structure and ground state.", "In a wide-gap oxide of Ti, V, Nb, Ta, Mo or W, the gap in r²SCAN is typically 0 to 15% below the measured edge of absorption, by our tests."], "caution": "Some of these results are doubtful; see the notes after them.", "values": {"net_doping_per_cm3": [1e+18, 1e+19, 1e+20, 1e+21], "seebeck_coefficient_microvolt_per_K": {"300 K": [-618, -420, -231, -83], "600 K": [-713, -514, -318, -136], "900 K": [-755, -556, -359, -165]}, "seebeck_coefficient_with_scattering_by_density_of_states_microvolt_per_K": {"300 K": [-544, -347, -162, -40], "600 K": [-648, -450, -256, -92], "900 K": [-706, -508, -311, -130]}, "seebeck_coefficient_by_axis_microvolt_per_K": {"best conducting": {"300 K": [-628, -431, -242, -96], "600 K": [-730, -531, -335, -152], "900 K": [-771, -573, -375, -180]}, "second": {"300 K": [-611, -414, -224, -63], "600 K": [-688, -489, -292, -99], "900 K": [-720, -521, -323, -123]}, "third": {"300 K": [-573, -375, -182, -10], "600 K": [-641, -442, -244, -48], "900 K": [-678, -480, -281, -80]}}, "conductivity_over_relaxation_time_1e18_per_ohm_m_s": {"300 K": [0.012, 0.12, 1.2, 9.2], "600 K": [0.0093, 0.093, 0.91, 7.8], "900 K": [0.0075, 0.075, 0.74, 6.5]}, "conductivity_over_relaxation_time_by_axis_1e18_per_ohm_m_s": {"best conducting": {"300 K": [0.021, 0.21, 2.1, 18], "600 K": [0.018, 0.18, 1.8, 17], "900 K": [0.016, 0.16, 1.6, 15]}, "second": {"300 K": [0.012, 0.12, 1.1, 7.9], "600 K": [0.008, 0.079, 0.77, 5.7], "900 K": [0.0056, 0.056, 0.54, 4.2]}, "third": {"300 K": [0.0033, 0.033, 0.29, 1.1], "600 K": [0.0016, 0.016, 0.15, 0.76], "900 K": [0.0009, 0.0089, 0.085, 0.53]}}, "fermi_level_above_the_conduction_band_bottom_eV": {"300 K": [-0.12, -0.06, 0.01, 0.11], "600 K": [-0.31, -0.19, -0.06, 0.09], "900 K": [-0.51, -0.33, -0.15, 0.05]}, "conductivity_mass_in_electron_masses": {"300 K": [2.3, 2.4, 2.4, 3.1], "600 K": [3.0, 3.0, 3.1, 3.6], "900 K": [3.7, 3.8, 3.8, 4.3]}, "seebeck_mass_in_electron_masses": {"300 K": [2.6, 2.6, 2.7, 2.9], "600 K": [2.7, 2.7, 2.7, 2.7], "900 K": [2.5, 2.5, 2.5, 2.4]}, "highest_power_factor_over_relaxation_time_1e10_W_per_m_K2_s": {"300 K": 7.7, "600 K": 15, "900 K": 18}, "doping_at_that_power_factor_per_cm3": {"300 K": 4e+20, "600 K": 6e+20, "900 K": 8e+20}, "seebeck_coefficient_at_that_power_factor_microvolt_per_K": {"300 K": -140, "600 K": -170, "900 K": -184}, "gap_of_these_bands_eV": 4.07}, "structure": {"cell": {"a": 5.879, "b": 10.965, "c": 5.54, "beta": 92.3}, "sites": [["Rb", "4e", 0, 0.2326, 0.25], ["Na", "4e", 0, 0.9244, 0.25], ["Ti", "4e", 0, 0.5517, 0.25], ["O", "4e", 0, 0.7118, 0.25], ["O", "8f", 0.2146, 0.4924, 0.4985]], "relaxed_in": "r²SCAN", "starting_structure": "a calculated one from the Materials Project"}, "ground_state": {"method": "r²SCAN", "program": "dft", "energy_above_hull_meV_per_atom": 0, "magnetic_order": "none"}, "notes_on_the_results": {"notes": ["The bands have a gap of 4.07 eV, against a gap of 4.07 eV without spin–orbit coupling.", "Within 0.3 eV of their bottom, the conduction bands have minima at Γ (one valley).", "The values without an axis are for grains of all orientations side by side. In so low a symmetry the axes are the conductivity's principal ones, which are found anew at each doping and temperature. It can conduct under 5% as well along the third as it does at best, so the coefficient there is of little use."]}, "run_times": {"this_property": ["r²SCAN+SOC single point with band energies, 2 runs (12 atoms, 60 k-points): 15 s (bands at 74 k-points) and 34 s (bands at 250 k-points) on 16 vCPUs (AMD EPYC).", "BoltzTraP2, band interpolation and Boltzmann transport (12 atoms, 11 bands, 292 irreducible k-points): 6 s on 4 vCPUs (AMD EPYC).", "BoltzTraP2, band interpolation and search for valleys (12 atoms, 11 bands, 292 irreducible k-points): 2 s on 4 vCPUs (AMD EPYC).", "Together these used 14 vCPU-minutes."]}}